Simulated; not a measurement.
{"material": "VPd₂ on AlAs(110)", "family": "metallic compounds on III–V and II–VI semiconductors", "design": {"semiconductor": "AlAs", "face": "(110)", "contact": "VPd2"}, "name": "VPd₂ on AlAs(110)", "semiconductor": "AlAs", "semiconductor_face": "(110)", "contact": "VPd2", "contact_structure": "relaxed from COD 1523676", "contact_space_group": "Immm", "spin": "none, so any magnetic order is left out", "terminating_element": null, "segregated_element": null, "method": "Periodic cells of alternating semiconductor and contact, each with two interfaces and its own orientation of the contact, which takes the strain. The learned potential PET-MAD chose each cell's endings and arrangement. Our DFT code then relaxed all but the semiconductor's middle in r²SCAN (PAW, 480 eV). A barrier joins r²SCAN's Fermi level to the bulk's HSE06 band edges through the electrostatic potential in that middle, with spin–orbit coupling in the valence edge. It and the interface energy are means of the cell's two interfaces. The interface energy is against the bulk semiconductor and the strained contact, whose strain energy is the learned potential's, at the chemical potentials given, which are in the middle of any range that is left free, and against the pure element for any added atoms. That with no reservoir has each cell at the potentials that favour it least, of those that the two crystals allow. A relaxation has settled once its forces are under 0.12 eV/Å and the next step promises under 0.03 eV, or once they are under 0.35 eV/Å and two steps have gained under 0.03 eV.", "check_against_measurements": {"summary": "This method failed its comparison with measurements on such contacts. Against 47 published barriers of cleanly laid contacts on III–V crystals, nearly all pure metals and two on an antimony-covered face, it was 0.30 eV off (root mean square), and 0.19 eV too low on average. The difference between two contacts on one crystal was 0.22 eV off, which is worse than the 0.17 eV of predicting none, though the difference between two semiconductors under one metal did beat that. These compounds, the ordered alloys and interface energies are unchecked. So these values are this method's, and aren't known to be a real contact's.", "properties": {}}, "notes": ["arsenic's chemical potential is against its layers as r²SCAN relaxed them, which lie much further apart than in grey arsenic", "every interface is clean and at 0 K; the search lets the outer 3 to 4 Å of each crystal mix, which for a reactive metal can take up most or all of the contact, as that may be only 11 Å thick", "the search is short and can miss the lowest arrangement, and the barriers have no image lowering or band bending", "the k-mesh is shifted to leave out the zone's centre, so states at a band's very edge aren't sampled; a negative barrier means that the Fermi level lies in the band, and its size is rough", "VASP supplied the band edges' small steps from the k-mesh to the true extrema, and the spin–orbit shift"], "caution": "Some of these results are doubtful; see the notes after them.", "electron_barrier_eV": 0.99, "hole_barrier_eV": 1.0, "hse06_band_gap_eV": 1.99, "interface_energy_J_per_m2": 0.33, "interface_energy_with_no_reservoir_J_per_m2": 0.81, "values_are": "means over the cells", "cells_without_a_result": 0, "barrier_standard_error_eV": 0.07, "barrier_standard_error_is": "from the 0.14 eV by which such a contact's cells usually scatter", "chemical_potentials_against_the_elements_eV": {"Al": -0.63, "As": -0.63, "V": -0.42, "Pd": -0.21}, "cells": [{"contact_face": "(001)", "contact_strains_percent": [0.3, -1.6], "area_angstrom2": 91.1, "formula": "Al54As54Pd76V27", "electron_barrier_eV": 0.95, "hole_barrier_eV": 1.04, "interface_energy_J_per_m2": 0.37, "rough_electron_barriers_at_the_semiconductors_upper_and_lower_faces_from_the_field_in_its_middle_eV": [1.03, 0.88], "depth_of_the_deepest_atom_whose_bonding_differs_from_the_bulks_angstrom": 4.1, "k_mesh": [4, 2, 1], "largest_force_eV_per_angstrom": 0.082, "relaxation_settled": true, "thickest_mixed_layer_angstrom": 3.2, "contact_atoms": 103, "contact_atoms_over_3.6_angstrom_from_the_semiconductors": 56, "structure_from_the_learned_potential": {"lattice_angstrom": [[8.028, 0.0, 0.0], [0.0, 11.353, 0.0], [0.955, -1.975, 42.335]], "species": ["V", "V", "V", "V", "V", "V", "V", "V", "V", "Pd", "Pd", "Pd", "Pd", "Pd", "Pd", "Pd", "Pd", "Pd", "As", "Pd", "Pd", "Pd", "Al", "Pd", "Pd", "Pd", "Pd", "As", "As", "Al", "Al", "Pd", "Pd", "Pd", "Al", "Pd", "As", "As", "As", "As", "Al", "Al", "Al", "Al", "Al", "Al", "As", "Al", "As", "As", "As", "Al", "As", "Al", "As", "Al", "As", "Al", "As", "Al", "As", "Al", "As", "Al", "As", "Al", "As", "Al", "As", "Al", "As", "Al", "As", "Al", "As", "Al", "As", "Al", "As", "Al", "As", "Al", "As", "Al", "As", "Al", "As", "Al", "As", "Al", "As", "Al", "As", "Al", "As", "Al", "As", "Al", "As", "Al", "As", "Al", "As", "Al", "As", "Al", "As", "As", "As", "As", "As", "Al", "Al", "Al", "Al", "Al", "Al", "As", "Al", "As", "Al", "As", "As", "As", "As", "Al", "Al", "As", "As", "Al", "Al", "Pd", "Pd", "Pd", "Pd", "Al", "Pd", "As", "As", "Pd", "Pd", "Pd", "Al", "Al", "Pd", "Pd", "Pd", "As", "Pd", "Pd", "Pd", "Pd", "Pd", "Pd", "Pd", "Pd", "Pd", "V", "V", "V", "V", "V", "V", "V", "V", "V", "Pd", "Pd", "Pd", "Pd", "Pd", "Pd", "Pd", "Pd", "Pd", "Pd", "Pd", "Pd", "Pd", "Pd", "Pd", "Pd", "Pd", "Pd", "V", "V", "V", "V", "V", "V", "V", "V", "V", "Pd", "Pd", "Pd", "Pd", "Pd", "Pd", "Pd", "Pd", "Pd", "Pd", "Pd", "Pd", "Pd", "Pd", "Pd", "Pd", "Pd", "Pd"], "cartesian_positions_angstrom": [[6.28, 9.08, -16.234], [7.223, 6.511, -16.23], [8.055, 4.024, -16.134], [3.627, 5.263, -16.108], [5.33, 0.352, -16.056], [4.462, 2.776, -16.002], [1.83, 10.312, -15.979], [0.9, 1.421, -15.974], [2.726, 7.852, -15.934], [7.458, 10.88, -14.713], [6.687, 2.141, -14.676], [5.23, 7.278, -14.718], [0.267, 8.358, -14.675], [4.226, 9.771, -14.67], [1.318, 5.914, -14.67], [2.034, 3.325, -14.65], [6.032, 4.707, -14.699], [3.163, 0.905, -14.6], [3.714, 5.394, -13.703], [1.793, 10.241, -13.334], [4.374, 2.976, -13.265], [2.946, 7.735, -13.21], [7.268, 6.519, -13.269], [0.628, 1.371, -13.005], [5.472, 0.287, -12.895], [0.081, 4.192, -12.788], [5.958, 8.64, -12.391], [7.648, 10.406, -12.207], [3.861, 9.866, -12.132], [6.435, 2.651, -12.015], [2.168, 2.93, -12.035], [0.605, 8.068, -11.869], [5.616, 5.206, -11.862], [2.35, 5.379, -11.694], [-0.014, 5.48, -10.439], [4.062, 3.3, -10.452], [6.132, 7.245, -10.244], [1.95, 7.182, -9.99], [2.002, 1.398, -10.05], [5.984, 1.406, -9.919], [3.985, 11.317, -10.063], [8.007, 11.375, -9.949], [4.059, 5.863, -9.92], [6.021, 8.463, -8.068], [1.963, 2.867, -8.029], [2.009, 8.528, -7.983], [8.018, 4.326, -8.147], [6.052, 2.904, -7.954], [4.03, 9.905, -8.048], [8.018, 9.898, -8.016], [4.009, 4.276, -7.991], [0.0, 0.0, -6.021], [6.021, 7.095, -6.021], [0.0, 5.676, -6.021], [6.021, 1.419, -6.021], [4.014, 0.0, -6.021], [2.007, 7.095, -6.021], [4.014, 5.676, -6.021], [2.007, 1.419, -6.021], [2.007, 2.838, -4.014], [0.0, 9.934, -4.014], [2.007, 8.514, -4.014], [0.0, 4.257, -4.014], [6.021, 2.838, -4.014], [4.014, 9.934, -4.014], [6.021, 8.514, -4.014], [4.014, 4.257, -4.014], [4.014, 5.676, -2.007], [2.007, 1.419, -2.007], [4.014, 0.0, -2.007], [2.007, 7.095, -2.007], [8.028, 5.676, -2.007], [6.021, 1.419, -2.007], [8.028, 0.0, -2.007], [6.021, 7.095, -2.007], [6.021, 8.514, 0.0], [4.014, 4.257, 0.0], [6.021, 2.838, 0.0], [4.014, 9.934, 0.0], [2.007, 8.514, 0.0], [0.0, 4.257, 0.0], [2.007, 2.838, 0.0], [0.0, 9.934, 0.0], [0.0, 0.0, 2.007], [6.021, 7.095, 2.007], [0.0, 5.676, 2.007], [6.021, 1.419, 2.007], [4.014, 0.0, 2.007], [2.007, 7.095, 2.007], [4.014, 5.676, 2.007], [2.007, 1.419, 2.007], [2.007, 2.838, 4.014], [0.0, 9.934, 4.014], [2.007, 8.514, 4.014], [0.0, 4.257, 4.014], [6.021, 2.838, 4.014], [4.014, 9.934, 4.014], [6.021, 8.514, 4.014], [4.014, 4.257, 4.014], [4.014, 5.676, 6.021], [2.007, 1.419, 6.021], [4.014, 0.0, 6.021], [2.007, 7.095, 6.021], [0.0, 5.676, 6.021], [6.021, 1.419, 6.021], [0.0, 0.0, 6.021], [6.021, 7.095, 6.021], [0.001, 9.832, 7.947], [4.004, 9.902, 8.0], [8.012, 4.287, 8.051], [4.012, 4.306, 8.063], [1.997, 2.911, 7.989], [6.002, 2.875, 8.036], [6.0, 8.46, 8.055], [2.027, 8.435, 8.08], [7.998, 11.437, 9.732], [4.014, 11.463, 9.879], [1.969, 1.464, 9.953], [-0.001, 5.607, 10.134], [6.018, 1.472, 10.053], [4.066, 5.62, 10.166], [6.065, 7.07, 10.114], [2.019, 7.018, 10.162], [4.027, 9.968, 11.759], [-0.037, 10.268, 11.863], [6.1, 8.674, 11.991], [2.006, 8.687, 11.977], [7.884, 4.242, 12.239], [4.217, 4.026, 12.116], [1.274, 2.164, 12.201], [6.123, 2.281, 12.485], [2.182, 4.176, 13.437], [5.935, 4.942, 13.69], [0.053, 0.581, 13.686], [0.406, 8.854, 13.797], [4.219, 10.676, 14.051], [2.818, 1.475, 14.049], [5.205, 7.543, 14.113], [1.454, 6.547, 14.188], [5.607, 1.164, 14.703], [2.935, 8.504, 14.851], [3.725, 5.791, 15.051], [4.476, 3.359, 15.039], [1.756, 10.745, 15.2], [6.25, 9.695, 15.158], [0.118, 4.493, 15.26], [7.233, 7.006, 15.332], [0.803, 2.187, 15.462], [7.671, 11.519, 16.618], [4.028, 10.274, 16.66], [2.465, 3.964, 16.656], [0.614, 9.012, 16.652], [5.797, 5.146, 16.707], [1.546, 6.501, 16.698], [3.398, 1.463, 16.706], [4.949, 7.729, 16.712], [6.598, 2.647, 16.728], [6.338, 9.616, 17.963], [0.094, 4.567, 17.972], [7.234, 7.066, 18.01], [1.01, 2.045, 18.004], [5.455, 0.74, 18.117], [1.866, 10.909, 18.12], [2.768, 8.396, 18.093], [3.679, 5.849, 18.098], [4.543, 3.343, 18.175], [5.027, 7.743, 19.371], [1.42, 6.465, 19.36], [5.93, 5.221, 19.38], [4.121, 10.253, 19.368], [0.515, 8.98, 19.345], [3.212, 1.42, 19.391], [7.676, 11.512, 19.338], [2.296, 3.943, 19.355], [6.813, 2.691, 19.379], [2.769, 8.356, 20.807], [7.241, 7.107, 20.833], [3.671, 5.84, 20.805], [1.871, 10.867, 20.829], [6.349, 9.635, 20.835], [0.989, 2.042, 20.835], [5.457, 0.8, 20.829], [0.106, 4.58, 20.832], [4.559, 3.322, 20.815], [0.538, 8.995, 22.166], [5.002, 7.734, 22.154], [1.444, 6.473, 22.154], [7.675, 11.517, 22.178], [4.107, 10.249, 22.164], [6.79, 2.68, 22.164], [3.216, 1.412, 22.165], [5.897, 5.203, 22.156], [2.332, 3.948, 22.15], [2.777, 8.375, 23.487], [7.238, 7.098, 23.5], [3.675, 5.847, 23.478], [1.876, 10.892, 23.508], [6.326, 9.613, 23.522], [1.001, 2.068, 23.509], [5.433, 0.77, 23.509], [0.114, 4.586, 23.494], [4.554, 3.299, 23.473], [0.551, 8.999, 24.96], [4.981, 7.727, 24.982], [1.492, 6.488, 24.967], [7.68, 11.516, 24.964], [4.076, 10.244, 25.006], [6.771, 2.672, 24.937], [3.21, 1.411, 24.986], [5.87, 5.201, 24.94], [2.387, 3.96, 24.961]]}, "structure_relaxed_in_r2scan": {"lattice_angstrom": [[8.028, 0.0, 0.0], [0.0, 11.353, 0.0], [0.963, -1.957, 42.336]], "species": ["V", "V", "V", "V", "V", "V", "V", "V", "V", "Pd", "Pd", "Pd", "Pd", "Pd", "Pd", "Pd", "Pd", "Pd", "As", "Pd", "Pd", "Pd", "Al", "Pd", "Pd", "Pd", "Pd", "As", "As", "Al", "Al", "Pd", "Pd", "Pd", "Al", "Pd", "As", "As", "As", "As", "Al", "Al", "Al", "Al", "Al", "Al", "As", "Al", "As", "As", "As", "Al", "As", "Al", "As", "Al", "As", "Al", "As", "Al", "As", "Al", "As", "Al", "As", "Al", "As", "Al", "As", "Al", "As", "Al", "As", "Al", "As", "Al", "As", "Al", "As", "Al", "As", "Al", "As", "Al", "As", "Al", "As", "Al", "As", "Al", "As", "Al", "As", "Al", "As", "Al", "As", "Al", "As", "Al", "As", "Al", "As", "Al", "As", "Al", "As", "As", "As", "As", "As", "Al", "Al", "Al", "Al", "Al", "Al", "As", "Al", "As", "Al", "As", "As", "As", "As", "Al", "Al", "As", "As", "Al", "Al", "Pd", "Pd", "Pd", "Pd", "Al", "Pd", "As", "As", "Pd", "Pd", "Pd", "Al", "Al", "Pd", "Pd", "Pd", "As", "Pd", "Pd", "Pd", "Pd", "Pd", "Pd", "Pd", "Pd", "Pd", "V", "V", "V", "V", "V", "V", "V", "V", "V", "Pd", "Pd", "Pd", "Pd", "Pd", "Pd", "Pd", "Pd", "Pd", "Pd", "Pd", "Pd", "Pd", "Pd", "Pd", "Pd", "Pd", "Pd", "V", "V", "V", "V", "V", "V", "V", "V", "V", "Pd", "Pd", "Pd", "Pd", "Pd", "Pd", "Pd", "Pd", "Pd", "Pd", "Pd", "Pd", "Pd", "Pd", "Pd", "Pd", "Pd", "Pd"], "cartesian_positions_angstrom": [[6.294, 9.014, -16.196], [7.21, 6.52, -16.194], [8.057, 4.052, -16.137], [3.608, 5.205, -16.132], [5.336, 0.321, -16.063], [4.481, 2.729, -16.029], [1.827, 10.318, -15.996], [0.885, 1.416, -15.974], [2.714, 7.865, -15.93], [7.459, 10.868, -14.719], [6.676, 2.141, -14.704], [5.175, 7.247, -14.691], [0.308, 8.37, -14.666], [4.218, 9.749, -14.653], [1.323, 5.908, -14.68], [2.012, 3.299, -14.655], [6.037, 4.701, -14.711], [3.187, 0.896, -14.63], [3.682, 5.388, -13.698], [1.793, 10.276, -13.346], [4.362, 2.96, -13.281], [2.9, 7.752, -13.17], [7.274, 6.533, -13.304], [0.618, 1.385, -13.06], [5.482, 0.324, -12.934], [0.078, 4.208, -12.769], [5.954, 8.64, -12.382], [7.657, 10.429, -12.226], [3.869, 9.909, -12.147], [6.435, 2.653, -12.062], [2.161, 2.912, -12.045], [0.57, 8.074, -11.843], [5.603, 5.233, -11.913], [2.366, 5.371, -11.676], [-0.006, 5.479, -10.457], [4.093, 3.339, -10.506], [6.17, 7.25, -10.239], [1.971, 7.174, -10.001], [2.012, 1.411, -10.019], [5.966, 1.41, -9.936], [3.971, 11.306, -10.049], [8.011, 11.4, -9.963], [4.093, 5.865, -9.926], [6.029, 8.468, -8.07], [1.966, 2.874, -8.018], [1.999, 8.524, -7.99], [8.019, 4.335, -8.147], [6.053, 2.896, -7.963], [4.027, 9.902, -8.035], [8.016, 9.918, -8.019], [4.018, 4.268, -7.989], [0.0, 0.0, -6.021], [6.021, 7.095, -6.021], [0.0, 5.676, -6.021], [6.021, 1.419, -6.021], [4.014, 0.0, -6.021], [2.007, 7.095, -6.021], [4.014, 5.676, -6.021], [2.007, 1.419, -6.021], [2.007, 2.838, -4.014], [0.0, 9.934, -4.014], [2.007, 8.514, -4.014], [0.0, 4.257, -4.014], [6.021, 2.838, -4.014], [4.014, 9.934, -4.014], [6.021, 8.514, -4.014], [4.014, 4.257, -4.014], [4.014, 5.676, -2.007], [2.007, 1.419, -2.007], [4.014, 0.0, -2.007], [2.007, 7.095, -2.007], [8.028, 5.676, -2.007], [6.021, 1.419, -2.007], [8.028, 0.0, -2.007], [6.021, 7.095, -2.007], [6.021, 8.514, 0.0], [4.014, 4.257, 0.0], [6.021, 2.838, 0.0], [4.014, 9.934, 0.0], [2.007, 8.514, 0.0], [0.0, 4.257, 0.0], [2.007, 2.838, 0.0], [0.0, 9.934, 0.0], [0.0, 0.0, 2.007], [6.021, 7.095, 2.007], [0.0, 5.676, 2.007], [6.021, 1.419, 2.007], [4.014, 0.0, 2.007], [2.007, 7.095, 2.007], [4.014, 5.676, 2.007], [2.007, 1.419, 2.007], [2.007, 2.838, 4.014], [0.0, 9.934, 4.014], [2.007, 8.514, 4.014], [0.0, 4.257, 4.014], [6.021, 2.838, 4.014], [4.014, 9.934, 4.014], [6.021, 8.514, 4.014], [4.014, 4.257, 4.014], [4.014, 5.676, 6.021], [2.007, 1.419, 6.021], [4.014, 0.0, 6.021], [2.007, 7.095, 6.021], [0.0, 5.676, 6.021], [6.021, 1.419, 6.021], [0.0, 0.0, 6.021], [6.021, 7.095, 6.021], [-0.005, 9.841, 7.949], [3.998, 9.91, 7.999], [8.001, 4.284, 8.038], [4.004, 4.301, 8.06], [1.987, 2.904, 7.999], [5.994, 2.864, 8.05], [5.994, 8.471, 8.049], [2.02, 8.443, 8.081], [7.98, 11.423, 9.766], [3.999, 11.462, 9.892], [1.949, 1.454, 9.955], [-0.005, 5.606, 10.122], [6.006, 1.479, 10.072], [4.044, 5.61, 10.176], [6.046, 7.056, 10.084], [2.008, 7.027, 10.147], [3.989, 9.969, 11.774], [-0.101, 10.197, 11.861], [6.02, 8.654, 11.943], [1.956, 8.688, 11.965], [7.89, 4.239, 12.199], [4.206, 4.008, 12.11], [1.264, 2.171, 12.207], [6.114, 2.301, 12.523], [2.15, 4.232, 13.365], [5.945, 4.89, 13.678], [0.047, 0.566, 13.682], [0.453, 8.926, 13.866], [4.206, 10.716, 14.063], [2.822, 1.528, 14.045], [5.263, 7.59, 14.122], [1.449, 6.571, 14.19], [5.614, 1.176, 14.718], [2.98, 8.52, 14.849], [3.743, 5.785, 14.99], [4.5, 3.358, 15.12], [1.77, 10.78, 15.236], [6.245, 9.741, 15.184], [0.126, 4.49, 15.268], [7.249, 7.013, 15.357], [0.812, 2.174, 15.45], [7.694, 11.521, 16.634], [4.01, 10.258, 16.67], [2.465, 3.96, 16.641], [0.66, 9.013, 16.655], [5.79, 5.15, 16.687], [1.568, 6.494, 16.676], [3.406, 1.454, 16.689], [4.96, 7.725, 16.701], [6.628, 2.653, 16.719], [6.353, 9.624, 17.942], [0.089, 4.617, 17.986], [7.241, 7.075, 18.007], [1.022, 2.027, 18.01], [5.468, 0.741, 18.096], [1.884, 10.888, 18.14], [2.782, 8.356, 18.111], [3.694, 5.831, 18.095], [4.56, 3.339, 18.161], [5.041, 7.737, 19.364], [1.42, 6.457, 19.346], [5.94, 5.213, 19.372], [4.131, 10.253, 19.363], [0.511, 8.979, 19.343], [3.221, 1.414, 19.369], [7.68, 11.517, 19.337], [2.302, 3.932, 19.338], [6.829, 2.692, 19.373], [2.77, 8.352, 20.797], [7.25, 7.099, 20.844], [3.67, 5.835, 20.793], [1.874, 10.865, 20.823], [6.355, 9.63, 20.837], [1.0, 2.04, 20.836], [5.465, 0.798, 20.82], [0.118, 4.572, 20.84], [4.565, 3.32, 20.8], [0.54, 8.99, 22.178], [5.012, 7.74, 22.148], [1.453, 6.47, 22.166], [7.683, 11.515, 22.185], [4.113, 10.249, 22.164], [6.801, 2.678, 22.16], [3.226, 1.403, 22.161], [5.907, 5.198, 22.155], [2.338, 3.951, 22.151], [2.791, 8.369, 23.487], [7.235, 7.09, 23.526], [3.691, 5.846, 23.473], [1.882, 10.884, 23.509], [6.328, 9.613, 23.528], [1.008, 2.066, 23.517], [5.438, 0.772, 23.505], [0.12, 4.584, 23.517], [4.557, 3.293, 23.469], [0.556, 8.99, 24.962], [4.992, 7.727, 25.004], [1.505, 6.489, 24.977], [7.682, 11.521, 24.958], [4.079, 10.246, 25.001], [6.775, 2.676, 24.942], [3.211, 1.412, 24.981], [5.862, 5.185, 24.958], [2.394, 3.968, 24.965]]}}, {"contact_face": "(001)", "contact_strains_percent": [0.3, -1.6], "area_angstrom2": 91.1, "formula": "Al56As52Pd72V27", "electron_barrier_eV": 1.08, "hole_barrier_eV": 0.92, "interface_energy_J_per_m2": 0.37, "rough_electron_barriers_at_the_semiconductors_upper_and_lower_faces_from_the_field_in_its_middle_eV": [1.26, 0.9], "depth_of_the_deepest_atom_whose_bonding_differs_from_the_bulks_angstrom": 4.1, "k_mesh": [4, 2, 1], "largest_force_eV_per_angstrom": 0.071, "relaxation_settled": true, "thickest_mixed_layer_angstrom": 4.0, "contact_atoms": 99, "contact_atoms_over_3.6_angstrom_from_the_semiconductors": 45, "structure_from_the_learned_potential": {"lattice_angstrom": [[8.028, 0.0, 0.0], [0.0, 11.353, 0.0], [-3.21, -0.229, 41.483]], "species": ["V", "V", "V", "V", "V", "V", "V", "V", "V", "Pd", "As", "Pd", "Pd", "Pd", "Pd", "Pd", "Pd", "Pd", "Pd", "Al", "Al", "Pd", "Pd", "Al", "Pd", "Pd", "Pd", "As", "As", "Al", "Pd", "Pd", "Pd", "Pd", "As", "As", "Al", "Al", "As", "As", "Al", "Al", "Al", "Al", "Al", "As", "As", "Al", "As", "As", "Al", "As", "Al", "As", "Al", "As", "Al", "As", "Al", "As", "Al", "As", "Al", "As", "Al", "As", "Al", "As", "Al", "As", "Al", "As", "Al", "As", "Al", "As", "Al", "As", "Al", "As", "Al", "As", "Al", "As", "Al", "As", "Al", "As", "Al", "As", "Al", "As", "Al", "As", "Al", "As", "Al", "As", "Al", "As", "Al", "As", "Al", "As", "Al", "As", "As", "As", "As", "As", "Al", "Al", "Al", "Al", "Al", "Al", "Al", "Al", "As", "As", "As", "As", "As", "As", "As", "As", "Al", "Pd", "Pd", "Pd", "Pd", "Pd", "Pd", "Al", "Al", "Al", "Pd", "Al", "Al", "Al", "Pd", "Pd", "Pd", "Pd", "Pd", "Pd", "Al", "Pd", "Pd", "Pd", "Pd", "Pd", "As", "V", "V", "V", "V", "V", "V", "V", "V", "V", "Pd", "Pd", "Pd", "Pd", "Pd", "Pd", "Pd", "Pd", "Pd", "Pd", "Pd", "Pd", "Pd", "Pd", "Pd", "Pd", "Pd", "Pd", "V", "V", "V", "V", "V", "V", "V", "V", "V", "Pd", "Pd", "Pd", "Pd", "Pd", "Pd", "Pd", "Pd", "Pd", "Pd", "Pd", "Pd", "Pd", "Pd", "Pd", "Pd", "Pd", "Pd"], "cartesian_positions_angstrom": [[0.303, 3.268, -15.983], [3.224, 3.327, -15.977], [5.574, 10.866, -15.966], [0.562, 10.938, -15.961], [5.863, 7.175, -15.839], [3.116, 10.929, -15.904], [3.036, 7.075, -15.653], [5.756, 3.288, -15.852], [0.441, 7.086, -15.726], [1.738, 1.6, -14.597], [4.384, 1.48, -14.604], [7.015, 1.129, -14.564], [1.773, 9.133, -14.431], [7.126, 5.101, -14.539], [7.116, 9.328, -14.41], [1.78, 4.848, -14.371], [4.472, 5.282, -14.314], [4.434, 9.015, -14.374], [0.303, 7.092, -13.17], [7.912, 3.0, -13.122], [5.772, 7.303, -13.036], [3.494, 11.308, -12.819], [0.588, 11.29, -12.699], [6.023, 10.908, -12.674], [5.549, 2.242, -12.429], [3.005, 7.066, -12.676], [2.307, 2.677, -12.187], [2.003, 9.339, -12.018], [4.126, 4.35, -12.068], [1.384, 5.056, -11.931], [6.606, 5.157, -11.907], [4.587, 9.156, -11.496], [7.406, 9.149, -11.487], [0.101, 3.26, -10.621], [6.057, 1.517, -10.051], [1.986, 1.354, -10.106], [7.946, 11.279, -10.161], [4.108, 11.366, -10.256], [6.02, 7.332, -10.112], [2.016, 6.987, -10.087], [4.113, 5.716, -10.009], [7.899, 5.702, -9.814], [2.039, 2.789, -8.074], [5.983, 2.826, -8.002], [2.02, 8.519, -8.046], [3.997, 9.987, -8.121], [0.023, 9.943, -8.06], [6.014, 8.599, -7.963], [4.022, 4.26, -8.036], [8.02, 4.179, -7.923], [0.0, 0.0, -6.021], [6.021, 7.095, -6.021], [0.0, 5.676, -6.021], [6.021, 1.419, -6.021], [4.014, 0.0, -6.021], [2.007, 7.095, -6.021], [4.014, 5.676, -6.021], [2.007, 1.419, -6.021], [2.007, 2.838, -4.014], [0.0, 9.934, -4.014], [2.007, 8.514, -4.014], [0.0, 4.257, -4.014], [6.021, 2.838, -4.014], [4.014, 9.934, -4.014], [6.021, 8.514, -4.014], [4.014, 4.257, -4.014], [4.014, 5.676, -2.007], [2.007, 1.419, -2.007], [4.014, 0.0, -2.007], [2.007, 7.095, -2.007], [8.028, 5.676, -2.007], [6.021, 1.419, -2.007], [8.028, 0.0, -2.007], [6.021, 7.095, -2.007], [6.021, 8.514, 0.0], [4.014, 4.257, 0.0], [6.021, 2.838, 0.0], [4.014, 9.934, 0.0], [2.007, 8.514, 0.0], [0.0, 4.257, 0.0], [2.007, 2.838, 0.0], [0.0, 9.934, 0.0], [0.0, 0.0, 2.007], [6.021, 7.095, 2.007], [0.0, 5.676, 2.007], [6.021, 1.419, 2.007], [4.014, 0.0, 2.007], [2.007, 7.095, 2.007], [4.014, 5.676, 2.007], [2.007, 1.419, 2.007], [2.007, 2.838, 4.014], [0.0, 9.934, 4.014], [2.007, 8.514, 4.014], [0.0, 4.257, 4.014], [6.021, 2.838, 4.014], [4.014, 9.934, 4.014], [6.021, 8.514, 4.014], [4.014, 4.257, 4.014], [4.014, 5.676, 6.021], [2.007, 1.419, 6.021], [4.014, 0.0, 6.021], [2.007, 7.095, 6.021], [0.0, 5.676, 6.021], [6.021, 1.419, 6.021], [0.0, 0.0, 6.021], [6.021, 7.095, 6.021], [8.026, 9.871, 7.983], [4.044, 4.25, 7.991], [3.996, 9.916, 8.022], [8.009, 4.275, 8.017], [2.003, 2.874, 8.025], [6.038, 2.805, 8.066], [2.011, 8.474, 8.065], [5.99, 8.491, 8.09], [4.074, 5.811, 9.877], [0.018, 11.339, 9.915], [7.962, 5.811, 9.942], [4.025, 11.367, 9.993], [2.014, 1.414, 10.0], [6.056, 1.368, 10.068], [2.002, 7.129, 10.13], [6.04, 7.306, 10.282], [4.138, 3.954, 11.676], [7.961, 4.215, 11.825], [0.108, 10.102, 12.079], [3.957, 10.086, 12.144], [1.834, 2.616, 12.16], [4.316, 6.62, 12.324], [2.016, 8.485, 12.252], [6.091, 2.452, 12.332], [6.075, 8.876, 12.585], [3.587, 0.914, 13.401], [0.383, 0.838, 13.448], [5.925, 4.986, 13.387], [5.987, 11.276, 13.62], [2.918, 4.982, 13.573], [0.417, 5.455, 13.94], [8.069, 7.954, 13.981], [2.107, 10.342, 14.06], [7.412, 2.852, 14.526], [2.559, 7.201, 14.568], [1.925, 2.989, 14.704], [4.836, 2.993, 14.756], [5.729, 7.08, 14.766], [6.561, 9.533, 15.586], [3.935, 9.043, 15.962], [3.859, 0.963, 15.906], [6.491, 0.953, 15.952], [1.289, 0.706, 16.037], [6.58, 4.803, 15.958], [1.188, 9.104, 16.018], [3.802, 5.132, 15.974], [1.235, 4.992, 16.234], [7.864, 6.981, 17.084], [2.495, 7.03, 17.292], [8.047, 2.985, 17.359], [5.217, 3.103, 17.357], [5.25, 6.915, 17.283], [2.578, 3.064, 17.413], [7.805, 10.656, 17.569], [5.22, 10.64, 17.58], [2.67, 10.6, 17.595], [3.912, 5.046, 18.642], [3.914, 1.241, 18.697], [3.913, 8.686, 18.732], [1.232, 5.033, 18.748], [1.242, 1.175, 18.743], [1.206, 8.744, 18.715], [6.587, 5.01, 18.607], [6.583, 1.257, 18.708], [6.574, 8.691, 18.627], [2.57, 3.13, 20.17], [2.576, 10.633, 20.194], [2.564, 6.876, 20.198], [7.923, 3.131, 20.158], [7.904, 10.642, 20.189], [7.911, 6.866, 20.185], [5.241, 3.155, 20.154], [5.248, 10.648, 20.18], [5.253, 6.841, 20.19], [1.229, 1.208, 21.5], [1.207, 8.739, 21.524], [1.237, 5.008, 21.511], [6.58, 1.224, 21.497], [6.574, 8.739, 21.52], [6.577, 4.994, 21.502], [3.901, 1.208, 21.504], [3.929, 8.743, 21.522], [3.894, 5.004, 21.503], [2.564, 3.145, 22.857], [2.557, 10.599, 22.849], [2.569, 6.893, 22.867], [7.924, 3.17, 22.839], [7.913, 10.614, 22.855], [7.911, 6.848, 22.863], [5.236, 3.132, 22.83], [5.254, 10.632, 22.85], [5.243, 6.872, 22.864], [1.223, 1.21, 24.166], [1.202, 8.693, 24.368], [1.242, 5.062, 24.426], [6.58, 1.238, 24.213], [6.578, 8.715, 24.362], [6.58, 5.0, 24.394], [3.895, 1.163, 24.24], [3.917, 8.786, 24.359], [3.907, 5.016, 24.304]]}, "structure_relaxed_in_r2scan": {"lattice_angstrom": [[8.028, 0.0, 0.0], [0.0, 11.353, 0.0], [-3.215, -0.242, 41.456]], "species": ["V", "V", "V", "V", "V", "V", "V", "V", "V", "Pd", "As", "Pd", "Pd", "Pd", "Pd", "Pd", "Pd", "Pd", "Pd", "Al", "Al", "Pd", "Pd", "Al", "Pd", "Pd", "Pd", "As", "As", "Al", "Pd", "Pd", "Pd", "Pd", "As", "As", "Al", "Al", "As", "As", "Al", "Al", "Al", "Al", "Al", "As", "As", "Al", "As", "As", "Al", "As", "Al", "As", "Al", "As", "Al", "As", "Al", "As", "Al", "As", "Al", "As", "Al", "As", "Al", "As", "Al", "As", "Al", "As", "Al", "As", "Al", "As", "Al", "As", "Al", "As", "Al", "As", "Al", "As", "Al", "As", "Al", "As", "Al", "As", "Al", "As", "Al", "As", "Al", "As", "Al", "As", "Al", "As", "Al", "As", "Al", "As", "Al", "As", "As", "As", "As", "As", "Al", "Al", "Al", "Al", "Al", "Al", "Al", "Al", "As", "As", "As", "As", "As", "As", "As", "As", "Al", "Pd", "Pd", "Pd", "Pd", "Pd", "Pd", "Al", "Al", "Al", "Pd", "Al", "Al", "Al", "Pd", "Pd", "Pd", "Pd", "Pd", "Pd", "Al", "Pd", "Pd", "Pd", "Pd", "Pd", "As", "V", "V", "V", "V", "V", "V", "V", "V", "V", "Pd", "Pd", "Pd", "Pd", "Pd", "Pd", "Pd", "Pd", "Pd", "Pd", "Pd", "Pd", "Pd", "Pd", "Pd", "Pd", "Pd", "Pd", "V", "V", "V", "V", "V", "V", "V", "V", "V", "Pd", "Pd", "Pd", "Pd", "Pd", "Pd", "Pd", "Pd", "Pd", "Pd", "Pd", "Pd", "Pd", "Pd", "Pd", "Pd", "Pd", "Pd"], "cartesian_positions_angstrom": [[0.315, 3.294, -15.998], [3.221, 3.365, -15.996], [5.588, 10.846, -15.943], [0.578, 10.941, -15.934], [5.891, 7.185, -15.85], [3.119, 10.941, -15.9], [3.0, 7.08, -15.672], [5.774, 3.329, -15.881], [0.465, 7.1, -15.706], [1.761, 1.607, -14.606], [4.392, 1.529, -14.616], [7.001, 1.214, -14.568], [1.78, 9.165, -14.431], [7.134, 5.132, -14.534], [7.13, 9.336, -14.39], [1.792, 4.819, -14.362], [4.479, 5.298, -14.328], [4.436, 8.958, -14.393], [0.325, 7.105, -13.16], [7.959, 3.034, -13.126], [5.806, 7.314, -13.04], [3.505, 11.381, -12.82], [0.585, 11.325, -12.708], [6.022, 10.944, -12.706], [5.598, 2.27, -12.406], [3.023, 7.042, -12.787], [2.282, 2.625, -12.177], [2.005, 9.314, -12.013], [4.095, 4.369, -12.084], [1.378, 5.073, -11.952], [6.605, 5.159, -11.921], [4.565, 9.182, -11.583], [7.376, 9.152, -11.533], [0.134, 3.321, -10.607], [6.06, 1.472, -10.053], [1.974, 1.299, -10.081], [7.943, 11.237, -10.164], [4.111, 11.319, -10.24], [5.978, 7.34, -10.111], [1.983, 7.008, -10.062], [4.086, 5.724, -10.016], [7.875, 5.732, -9.817], [2.029, 2.787, -8.086], [5.978, 2.816, -8.018], [2.016, 8.519, -8.034], [3.999, 9.974, -8.094], [0.016, 9.938, -8.043], [6.014, 8.584, -7.965], [4.013, 4.26, -8.044], [8.008, 4.177, -7.934], [0.0, 0.0, -6.021], [6.021, 7.095, -6.021], [0.0, 5.676, -6.021], [6.021, 1.419, -6.021], [4.014, 0.0, -6.021], [2.007, 7.095, -6.021], [4.014, 5.676, -6.021], [2.007, 1.419, -6.021], [2.007, 2.838, -4.014], [0.0, 9.934, -4.014], [2.007, 8.514, -4.014], [0.0, 4.257, -4.014], [6.021, 2.838, -4.014], [4.014, 9.934, -4.014], [6.021, 8.514, -4.014], [4.014, 4.257, -4.014], [4.014, 5.676, -2.007], [2.007, 1.419, -2.007], [4.014, 0.0, -2.007], [2.007, 7.095, -2.007], [8.028, 5.676, -2.007], [6.021, 1.419, -2.007], [8.028, 0.0, -2.007], [6.021, 7.095, -2.007], [6.021, 8.514, 0.0], [4.014, 4.257, 0.0], [6.021, 2.838, 0.0], [4.014, 9.934, 0.0], [2.007, 8.514, 0.0], [0.0, 4.257, 0.0], [2.007, 2.838, 0.0], [0.0, 9.934, 0.0], [0.0, 0.0, 2.007], [6.021, 7.095, 2.007], [0.0, 5.676, 2.007], [6.021, 1.419, 2.007], [4.014, 0.0, 2.007], [2.007, 7.095, 2.007], [4.014, 5.676, 2.007], [2.007, 1.419, 2.007], [2.007, 2.838, 4.014], [0.0, 9.934, 4.014], [2.007, 8.514, 4.014], [0.0, 4.257, 4.014], [6.021, 2.838, 4.014], [4.014, 9.934, 4.014], [6.021, 8.514, 4.014], [4.014, 4.257, 4.014], [4.014, 5.676, 6.021], [2.007, 1.419, 6.021], [4.014, 0.0, 6.021], [2.007, 7.095, 6.021], [0.0, 5.676, 6.021], [6.021, 1.419, 6.021], [0.0, 0.0, 6.021], [6.021, 7.095, 6.021], [8.026, 9.858, 7.976], [4.039, 4.235, 7.993], [3.992, 9.912, 8.022], [8.006, 4.283, 8.036], [1.993, 2.871, 8.024], [6.04, 2.802, 8.068], [2.014, 8.463, 8.073], [5.983, 8.488, 8.094], [4.069, 5.749, 9.908], [0.004, 11.323, 9.909], [7.973, 5.787, 9.999], [4.025, 11.366, 9.994], [2.001, 1.402, 9.985], [6.054, 1.359, 10.05], [2.016, 7.095, 10.127], [6.033, 7.267, 10.277], [4.114, 3.899, 11.737], [8.006, 4.207, 11.899], [0.126, 10.154, 12.096], [3.964, 10.16, 12.176], [1.81, 2.558, 12.172], [4.344, 6.655, 12.288], [2.03, 8.534, 12.21], [6.116, 2.412, 12.354], [6.09, 8.9, 12.56], [3.561, 0.955, 13.433], [0.391, 0.846, 13.488], [5.889, 4.995, 13.414], [5.978, 11.265, 13.651], [2.873, 5.026, 13.554], [0.4, 5.547, 13.969], [8.068, 8.033, 13.997], [2.129, 10.34, 14.1], [7.431, 2.869, 14.488], [2.624, 7.25, 14.515], [1.934, 3.02, 14.736], [4.834, 3.016, 14.72], [5.761, 7.086, 14.779], [6.561, 9.579, 15.562], [3.96, 9.015, 16.004], [3.871, 0.981, 15.909], [6.485, 0.999, 15.926], [1.307, 0.736, 16.031], [6.62, 4.776, 15.951], [1.194, 9.063, 16.022], [3.801, 5.147, 15.944], [1.245, 5.016, 16.252], [7.823, 6.97, 17.091], [2.541, 7.056, 17.285], [8.031, 2.999, 17.403], [5.184, 3.124, 17.364], [5.264, 6.895, 17.297], [2.597, 3.088, 17.426], [7.806, 10.651, 17.54], [5.215, 10.645, 17.561], [2.68, 10.597, 17.583], [3.907, 5.046, 18.632], [3.902, 1.239, 18.671], [3.924, 8.696, 18.728], [1.222, 5.044, 18.728], [1.236, 1.165, 18.722], [1.204, 8.741, 18.694], [6.574, 5.015, 18.599], [6.581, 1.248, 18.67], [6.572, 8.705, 18.588], [2.567, 3.127, 20.146], [2.574, 10.627, 20.177], [2.56, 6.892, 20.181], [7.922, 3.12, 20.136], [7.9, 10.643, 20.169], [7.904, 6.88, 20.164], [5.243, 3.138, 20.131], [5.246, 10.661, 20.151], [5.253, 6.842, 20.172], [1.233, 1.198, 21.499], [1.186, 8.743, 21.504], [1.246, 5.022, 21.491], [6.594, 1.23, 21.477], [6.583, 8.747, 21.506], [6.571, 4.989, 21.492], [3.883, 1.199, 21.493], [3.943, 8.747, 21.508], [3.895, 5.009, 21.494], [2.563, 3.144, 22.846], [2.556, 10.585, 22.844], [2.574, 6.912, 22.853], [7.927, 3.175, 22.827], [7.914, 10.613, 22.855], [7.906, 6.844, 22.838], [5.234, 3.122, 22.812], [5.253, 10.629, 22.831], [5.246, 6.881, 22.848], [1.233, 1.206, 24.18], [1.201, 8.681, 24.363], [1.246, 5.077, 24.404], [6.581, 1.235, 24.196], [6.582, 8.72, 24.354], [6.577, 5.001, 24.39], [3.899, 1.158, 24.235], [3.913, 8.787, 24.371], [3.905, 5.02, 24.282]]}}, {"contact_face": "(001)", "contact_strains_percent": [6.4, 4.4], "area_angstrom2": 45.6, "formula": "Al29As26Pd34V12", "electron_barrier_eV": 0.93, "hole_barrier_eV": 1.06, "interface_energy_J_per_m2": 0.12, "rough_electron_barriers_at_the_semiconductors_upper_and_lower_faces_from_the_field_in_its_middle_eV": [1.02, 0.85], "k_mesh": [4, 4, 1], "largest_force_eV_per_angstrom": 0.112, "relaxation_settled": true, "thickest_mixed_layer_angstrom": 2.3, "contact_atoms": 46, "contact_atoms_over_3.6_angstrom_from_the_semiconductors": 23, "structure_from_the_learned_potential": {"lattice_angstrom": [[4.014, 5.676, 0.0], [-4.014, 5.676, 0.0], [-0.203, 5.026, 41.713]], "species": ["V", "V", "V", "V", "Pd", "Pd", "Pd", "Pd", "Al", "Pd", "Pd", "Pd", "As", "Al", "Pd", "Al", "Pd", "Al", "Al", "As", "As", "As", "As", "Al", "Al", "Al", "Al", "As", "As", "Al", "As", "Al", "As", "Al", "As", "Al", "As", "Al", "As", "Al", "As", "Al", "As", "Al", "As", "Al", "As", "Al", "As", "Al", "As", "Al", "As", "Al", "As", "Al", "As", "As", "As", "Al", "Al", "As", "Al", "Al", "As", "Pd", "Pd", "Pd", "Al", "Pd", "Al", "Pd", "As", "Pd", "Pd", "Pd", "Pd", "V", "V", "V", "V", "Pd", "Pd", "Pd", "Pd", "Pd", "Pd", "Pd", "Pd", "V", "V", "V", "V", "Pd", "Pd", "Pd", "Pd", "Pd", "Pd", "Pd", "Pd"], "cartesian_positions_angstrom": [[-2.143, 4.353, -18.208], [-2.128, 7.451, -18.079], [1.91, 7.425, -18.006], [1.92, 4.501, -18.023], [-0.349, 5.939, -16.749], [-0.147, 8.724, -16.702], [-0.093, 3.096, -16.67], [-3.902, 5.922, -16.636], [-2.174, 4.334, -15.562], [1.932, 4.718, -15.403], [-2.2, 7.347, -14.85], [2.317, 7.506, -14.708], [0.166, 6.31, -14.426], [0.175, 3.435, -14.172], [-0.009, 8.864, -14.013], [3.968, 5.852, -13.986], [-1.618, 5.185, -13.158], [-1.845, 8.239, -12.364], [1.979, 8.325, -12.27], [0.089, 10.084, -11.879], [0.085, 3.854, -11.707], [-1.927, 7.092, -10.114], [1.936, 7.082, -10.099], [0.021, 5.596, -9.959], [-0.001, 11.483, -9.906], [1.984, 8.497, -8.051], [-1.979, 8.501, -8.05], [0.004, 9.946, -8.016], [-0.0, 4.197, -7.981], [0.0, 0.0, -6.021], [-2.007, 7.095, -6.021], [0.0, 5.676, -6.021], [2.007, 7.095, -6.021], [2.007, 2.838, -4.014], [0.0, 9.934, -4.014], [2.007, 8.514, -4.014], [0.0, 4.257, -4.014], [0.0, 0.0, -2.007], [-2.007, 7.095, -2.007], [0.0, 5.676, -2.007], [2.007, 7.095, -2.007], [-2.007, 8.514, 0.0], [0.0, 9.934, 0.0], [-2.007, 2.838, 0.0], [0.0, 4.257, 0.0], [0.0, 0.0, 2.007], [-2.007, 7.095, 2.007], [0.0, 5.676, 2.007], [2.007, 7.095, 2.007], [2.007, 2.838, 4.014], [0.0, 9.934, 4.014], [-2.007, 2.838, 4.014], [0.0, 4.257, 4.014], [0.0, 0.0, 6.021], [-2.007, 7.095, 6.021], [0.0, 5.676, 6.021], [2.007, 7.095, 6.021], [0.063, 9.811, 7.909], [-0.057, 4.322, 8.041], [-2.058, 8.577, 8.042], [2.075, 8.44, 8.048], [2.137, 6.824, 9.941], [-0.017, 10.79, 10.084], [-0.069, 5.572, 10.212], [-2.082, 8.113, 10.537], [-2.179, 5.805, 11.567], [-0.539, 9.399, 11.996], [0.284, 3.969, 12.029], [-0.321, 1.518, 12.01], [1.086, 6.936, 12.246], [-2.171, 3.678, 12.814], [-2.222, 7.809, 13.573], [1.921, 5.008, 13.654], [0.35, 11.106, 14.14], [-0.71, 5.404, 14.323], [-0.805, 2.384, 14.401], [0.269, 8.186, 14.524], [1.657, 6.411, 15.808], [1.641, 3.823, 15.795], [-2.272, 6.882, 15.909], [-2.263, 3.985, 15.935], [-0.304, 8.134, 17.116], [-0.278, 10.96, 16.94], [-0.339, 2.436, 17.053], [-0.324, 5.295, 17.051], [1.695, 3.876, 18.382], [1.711, 6.68, 18.4], [-2.312, 3.881, 18.432], [-2.335, 6.702, 18.448], [-0.316, 5.296, 19.738], [-0.298, 8.121, 19.739], [-0.313, 10.954, 19.702], [-0.326, 2.436, 19.724], [1.688, 3.864, 21.005], [1.689, 6.693, 21.05], [-2.309, 3.869, 21.066], [-2.309, 6.719, 21.093], [-0.315, 5.289, 22.402], [-0.289, 8.123, 22.384], [-0.297, 10.953, 22.342], [-0.333, 2.432, 22.359]]}, "structure_relaxed_in_r2scan": {"lattice_angstrom": [[4.014, 5.676, 0.0], [-4.014, 5.676, 0.0], [-0.165, 5.139, 41.713]], "species": ["V", "V", "V", "V", "Pd", "Pd", "Pd", "Pd", "Al", "Pd", "Pd", "Pd", "As", "Al", "Pd", "Al", "Pd", "Al", "Al", "As", "As", "As", "As", "Al", "Al", "Al", "Al", "As", "As", "Al", "As", "Al", "As", "Al", "As", "Al", "As", "Al", "As", "Al", "As", "Al", "As", "Al", "As", "Al", "As", "Al", "As", "Al", "As", "Al", "As", "Al", "As", "Al", "As", "As", "As", "Al", "Al", "As", "Al", "Al", "As", "Pd", "Pd", "Pd", "Al", "Pd", "Al", "Pd", "As", "Pd", "Pd", "Pd", "Pd", "V", "V", "V", "V", "Pd", "Pd", "Pd", "Pd", "Pd", "Pd", "Pd", "Pd", "V", "V", "V", "V", "Pd", "Pd", "Pd", "Pd", "Pd", "Pd", "Pd", "Pd"], "cartesian_positions_angstrom": [[-2.19, 4.205, -18.227], [-2.177, 7.453, -18.132], [1.863, 7.415, -18.066], [1.911, 4.244, -18.046], [-0.622, 5.901, -16.763], [-0.102, 8.665, -16.694], [-0.149, 3.035, -16.667], [-3.774, 5.869, -16.629], [-2.199, 4.254, -15.522], [1.935, 4.758, -15.531], [-2.269, 7.412, -14.821], [2.338, 7.507, -14.625], [0.18, 6.366, -14.549], [0.195, 3.527, -14.21], [-0.063, 8.859, -13.998], [3.977, 5.811, -14.018], [-1.57, 5.278, -13.183], [-1.879, 8.272, -12.347], [2.031, 8.354, -12.242], [0.182, 10.069, -11.868], [0.102, 3.935, -11.711], [-1.925, 7.114, -10.092], [1.959, 7.085, -10.084], [0.023, 5.63, -9.946], [0.012, 11.483, -9.921], [1.993, 8.499, -8.056], [-1.974, 8.517, -8.048], [0.014, 9.955, -8.016], [0.002, 4.212, -7.98], [0.0, 0.0, -6.021], [-2.007, 7.095, -6.021], [0.0, 5.676, -6.021], [2.007, 7.095, -6.021], [2.007, 2.838, -4.014], [0.0, 9.934, -4.014], [2.007, 8.514, -4.014], [0.0, 4.257, -4.014], [0.0, 0.0, -2.007], [-2.007, 7.095, -2.007], [0.0, 5.676, -2.007], [2.007, 7.095, -2.007], [-2.007, 8.514, 0.0], [0.0, 9.934, 0.0], [-2.007, 2.838, 0.0], [0.0, 4.257, 0.0], [0.0, 0.0, 2.007], [-2.007, 7.095, 2.007], [0.0, 5.676, 2.007], [2.007, 7.095, 2.007], [2.007, 2.838, 4.014], [0.0, 9.934, 4.014], [-2.007, 2.838, 4.014], [0.0, 4.257, 4.014], [0.0, 0.0, 6.021], [-2.007, 7.095, 6.021], [0.0, 5.676, 6.021], [2.007, 7.095, 6.021], [0.064, 9.808, 7.906], [-0.054, 4.301, 8.02], [-2.051, 8.57, 8.067], [2.07, 8.431, 8.061], [2.117, 6.797, 9.918], [-0.008, 10.822, 10.081], [-0.051, 5.492, 10.198], [-2.07, 8.102, 10.567], [-2.17, 5.801, 11.577], [-0.533, 9.425, 11.983], [0.29, 3.895, 11.997], [-0.364, 1.446, 12.056], [0.982, 6.912, 12.193], [-2.164, 3.649, 12.802], [-2.18, 7.83, 13.57], [1.866, 5.016, 13.642], [0.314, 11.095, 14.124], [-0.754, 5.384, 14.263], [-0.744, 2.385, 14.412], [0.325, 8.131, 14.498], [1.697, 6.412, 15.81], [1.647, 3.83, 15.791], [-2.289, 6.862, 15.881], [-2.256, 3.994, 15.872], [-0.325, 8.145, 17.082], [-0.257, 10.976, 16.943], [-0.322, 2.451, 17.049], [-0.33, 5.327, 17.02], [1.696, 3.905, 18.352], [1.713, 6.696, 18.357], [-2.304, 3.892, 18.388], [-2.341, 6.687, 18.409], [-0.311, 5.345, 19.714], [-0.294, 8.094, 19.73], [-0.312, 10.985, 19.685], [-0.324, 2.41, 19.715], [1.683, 3.853, 20.999], [1.687, 6.716, 21.023], [-2.309, 3.852, 21.045], [-2.306, 6.732, 21.08], [-0.317, 5.288, 22.393], [-0.303, 8.138, 22.36], [-0.289, 10.951, 22.341], [-0.334, 2.438, 22.344]]}}, {"contact_face": "(112)", "contact_strains_percent": [4.0, 0.7], "area_angstrom2": 91.1, "formula": "Al53As52Pd58V24", "electron_barrier_eV": 1.02, "hole_barrier_eV": 0.98, "interface_energy_J_per_m2": 0.47, "k_mesh": [4, 4, 1], "largest_force_eV_per_angstrom": 0.062, "relaxation_settled": true, "thickest_mixed_layer_angstrom": 2.5, "contact_atoms": 82, "contact_atoms_over_3.6_angstrom_from_the_semiconductors": 36, "structure_from_the_learned_potential": {"lattice_angstrom": [[8.028, 5.676, 0.0], [-8.028, 5.676, 0.0], [0.673, 2.169, 38.512]], "species": ["V", "V", "V", "V", "Pd", "Pd", "Pd", "Pd", "Pd", "Pd", "Pd", "Pd", "V", "V", "V", "V", "Al", "Pd", "Pd", "Pd", "Al", "Al", "As", "Pd", "Al", "Al", "As", "Pd", "Pd", "As", "Pd", "Pd", "As", "Pd", "As", "As", "As", "Al", "Al", "Al", "As", "Al", "Al", "Al", "Al", "Al", "As", "As", "As", "As", "Al", "As", "Al", "As", "Al", "As", "Al", "As", "Al", "As", "Al", "As", "Al", "As", "Al", "As", "Al", "As", "Al", "As", "Al", "As", "Al", "As", "Al", "As", "Al", "As", "Al", "As", "Al", "As", "Al", "As", "Al", "As", "Al", "As", "Al", "As", "Al", "As", "Al", "As", "Al", "As", "Al", "As", "Al", "As", "Al", "As", "Al", "As", "Al", "As", "As", "As", "As", "As", "Al", "Al", "Al", "Al", "Al", "Al", "As", "As", "Al", "As", "Al", "As", "As", "Pd", "Al", "As", "Pd", "Pd", "Pd", "Al", "As", "Pd", "Pd", "Pd", "Al", "Pd", "Pd", "Al", "As", "V", "V", "V", "V", "Pd", "Pd", "Pd", "Pd", "Pd", "Pd", "Pd", "Pd", "V", "V", "V", "V", "Pd", "Pd", "Pd", "Pd", "Pd", "Pd", "Pd", "Pd", "V", "V", "V", "V", "Pd", "Pd", "Pd", "Pd", "Pd", "Pd", "Pd", "Pd", "V", "V", "V", "V", "Pd", "Pd", "Pd", "Pd", "Pd", "Pd", "Pd", "Pd"], "cartesian_positions_angstrom": [[-2.639, 7.624, -16.564], [-0.652, 3.282, -16.445], [3.339, 6.157, -16.565], [1.297, 10.434, -16.528], [1.458, 1.672, -15.837], [3.394, 8.866, -15.863], [5.459, 4.588, -15.884], [-0.606, 5.93, -15.799], [-0.376, 8.612, -15.203], [5.51, 7.297, -15.195], [-4.259, 5.99, -15.026], [1.53, 4.31, -15.016], [1.663, 6.91, -14.908], [-0.343, 11.232, -14.8], [3.803, 2.948, -14.714], [-2.333, 4.215, -14.533], [-2.082, 7.0, -14.031], [1.836, 9.935, -13.919], [-0.307, 2.378, -13.853], [3.743, 5.503, -13.889], [-6.094, 6.791, -13.433], [3.641, 7.936, -13.434], [-0.257, 4.848, -13.27], [-2.022, 9.457, -13.185], [5.941, 6.358, -12.9], [0.33, 8.192, -12.771], [-3.982, 4.852, -12.579], [1.816, 3.213, -12.232], [-3.706, 7.428, -12.188], [0.076, 10.627, -12.218], [1.506, 6.148, -12.183], [-2.39, 2.937, -12.062], [3.978, 4.238, -11.816], [2.531, 8.804, -11.453], [2.011, 1.648, -10.149], [-2.004, 7.089, -10.185], [6.004, 7.124, -10.075], [-4.073, 5.745, -10.052], [0.023, 5.729, -10.102], [-7.962, 5.892, -9.918], [2.103, 7.024, -9.813], [4.094, 5.64, -9.78], [-1.984, 8.419, -8.097], [-2.022, 2.854, -8.041], [1.995, 2.853, -8.018], [1.982, 8.592, -7.957], [-0.015, 4.266, -8.094], [-0.032, 9.952, -8.068], [-4.031, 4.281, -8.06], [4.057, 4.149, -7.913], [-4.014, 5.676, -6.021], [2.007, 7.095, -6.021], [0.0, 0.0, -6.021], [-2.007, 7.095, -6.021], [0.0, 5.676, -6.021], [-2.007, 1.419, -6.021], [4.014, 5.676, -6.021], [2.007, 1.419, -6.021], [-2.007, 8.514, -4.014], [-4.014, 4.257, -4.014], [2.007, 2.838, -4.014], [0.0, 9.934, -4.014], [2.007, 8.514, -4.014], [0.0, 4.257, -4.014], [-2.007, 2.838, -4.014], [4.014, 4.257, -4.014], [0.0, 0.0, -2.007], [-2.007, 7.095, -2.007], [4.014, 5.676, -2.007], [2.007, 1.419, -2.007], [-4.014, 5.676, -2.007], [2.007, 7.095, -2.007], [0.0, 5.676, -2.007], [-2.007, 1.419, -2.007], [2.007, 2.838, 0.0], [0.0, 9.934, 0.0], [-2.007, 2.838, 0.0], [4.014, 4.257, 0.0], [-2.007, 8.514, 0.0], [-4.014, 4.257, 0.0], [2.007, 8.514, 0.0], [0.0, 4.257, 0.0], [4.014, 5.676, 2.007], [2.007, 1.419, 2.007], [0.0, 5.676, 2.007], [-2.007, 1.419, 2.007], [0.0, 0.0, 2.007], [-2.007, 7.095, 2.007], [-4.014, 5.676, 2.007], [2.007, 7.095, 2.007], [-2.007, 2.838, 4.014], [4.014, 4.257, 4.014], [2.007, 8.514, 4.014], [0.0, 4.257, 4.014], [2.007, 2.838, 4.014], [0.0, 9.934, 4.014], [-2.007, 8.514, 4.014], [-4.014, 4.257, 4.014], [0.0, 5.676, 6.021], [-2.007, 1.419, 6.021], [-4.014, 5.676, 6.021], [2.007, 7.095, 6.021], [4.014, 5.676, 6.021], [2.007, 1.419, 6.021], [0.0, 0.0, 6.021], [-2.007, 7.095, 6.021], [4.001, 4.201, 7.955], [0.042, 4.207, 8.002], [-4.032, 4.276, 8.082], [-0.02, 9.99, 8.087], [1.966, 8.572, 7.984], [-2.014, 2.888, 8.009], [-1.985, 8.533, 7.984], [2.013, 2.75, 8.103], [4.06, 5.934, 9.656], [0.027, 5.645, 9.969], [1.961, 7.151, 9.963], [-2.029, 6.996, 9.909], [-0.112, 11.312, 10.2], [-1.951, 1.606, 10.107], [-4.027, 5.575, 10.215], [-6.025, 7.023, 10.208], [4.36, 4.463, 11.598], [2.168, 8.804, 11.794], [-1.755, 8.301, 11.941], [0.261, 4.135, 12.018], [4.269, 6.933, 12.154], [6.71, 5.116, 12.328], [0.238, 6.827, 12.494], [2.54, 2.394, 12.437], [-3.636, 4.006, 12.349], [-1.268, 2.261, 12.615], [-3.54, 6.384, 12.896], [2.433, 4.922, 13.082], [0.374, 9.297, 13.294], [-1.425, 4.816, 13.704], [-3.393, 8.931, 13.757], [2.438, 7.439, 13.855], [0.6, 0.596, 13.717], [-5.34, 4.683, 14.315], [0.662, 3.191, 14.392], [4.636, 5.868, 14.533], [-1.406, 7.32, 14.557], [-3.336, 2.843, 14.707], [-5.254, 7.231, 14.907], [0.755, 5.759, 15.043], [-1.298, 9.987, 15.057], [-1.106, 1.364, 15.466], [0.905, 8.444, 15.626], [-3.108, 5.606, 15.63], [2.942, 4.205, 15.715], [-1.001, 4.0, 16.228], [-7.036, 5.415, 16.18], [-3.029, 8.279, 16.35], [2.995, 6.844, 16.373], [-0.931, 6.658, 16.951], [-4.945, 3.853, 16.76], [5.103, 5.299, 16.947], [1.029, 2.406, 16.849], [-4.765, 6.58, 17.549], [-0.753, 9.363, 17.612], [1.258, 5.114, 17.639], [-2.742, 2.324, 17.439], [-0.677, 0.7, 18.085], [3.38, 3.542, 18.203], [-2.7, 4.953, 18.142], [1.33, 7.808, 18.234], [-2.605, 7.622, 18.855], [-6.614, 4.852, 18.716], [3.419, 6.252, 18.846], [-0.641, 3.393, 18.76], [1.611, 1.898, 19.462], [5.607, 4.687, 19.505], [-0.395, 6.1, 19.557], [-4.425, 3.275, 19.398], [-2.362, 1.715, 20.058], [1.677, 4.562, 20.145], [-4.363, 5.966, 20.066], [-0.328, 8.791, 20.134], [3.768, 2.924, 20.763], [7.785, 5.84, 20.666], [1.754, 7.211, 20.789], [-2.309, 4.385, 20.682], [-0.079, 2.887, 21.359], [3.918, 5.662, 21.432], [-2.073, 7.056, 21.481], [1.934, 9.95, 21.3]]}, "structure_relaxed_in_r2scan": {"lattice_angstrom": [[8.028, 5.676, 0.0], [-8.028, 5.676, 0.0], [0.624, 2.029, 38.452]], "species": ["V", "V", "V", "V", "Pd", "Pd", "Pd", "Pd", "Pd", "Pd", "Pd", "Pd", "V", "V", "V", "V", "Al", "Pd", "Pd", "Pd", "Al", "Al", "As", "Pd", "Al", "Al", "As", "Pd", "Pd", "As", "Pd", "Pd", "As", "Pd", "As", "As", "As", "Al", "Al", "Al", "As", "Al", "Al", "Al", "Al", "Al", "As", "As", "As", "As", "Al", "As", "Al", "As", "Al", "As", "Al", "As", "Al", "As", "Al", "As", "Al", "As", "Al", "As", "Al", "As", "Al", "As", "Al", "As", "Al", "As", "Al", "As", "Al", "As", "Al", "As", "Al", "As", "Al", "As", "Al", "As", "Al", "As", "Al", "As", "Al", "As", "Al", "As", "Al", "As", "Al", "As", "Al", "As", "Al", "As", "Al", "As", "Al", "As", "As", "As", "As", "As", "Al", "Al", "Al", "Al", "Al", "Al", "As", "As", "Al", "As", "Al", "As", "As", "Pd", "Al", "As", "Pd", "Pd", "Pd", "Al", "As", "Pd", "Pd", "Pd", "Al", "Pd", "Pd", "Al", "As", "V", "V", "V", "V", "Pd", "Pd", "Pd", "Pd", "Pd", "Pd", "Pd", "Pd", "V", "V", "V", "V", "Pd", "Pd", "Pd", "Pd", "Pd", "Pd", "Pd", "Pd", "V", "V", "V", "V", "Pd", "Pd", "Pd", "Pd", "Pd", "Pd", "Pd", "Pd", "V", "V", "V", "V", "Pd", "Pd", "Pd", "Pd", "Pd", "Pd", "Pd", "Pd"], "cartesian_positions_angstrom": [[-2.622, 7.683, -16.48], [-0.664, 3.318, -16.346], [3.405, 6.254, -16.542], [1.324, 10.493, -16.457], [1.487, 1.733, -15.787], [3.429, 8.933, -15.822], [5.521, 4.642, -15.893], [-0.573, 5.959, -15.772], [-0.339, 8.633, -15.215], [5.56, 7.337, -15.192], [-4.183, 6.026, -14.898], [1.488, 4.33, -14.786], [1.701, 6.871, -14.97], [-0.301, 11.244, -14.763], [3.85, 2.96, -14.667], [-2.225, 4.283, -14.467], [-1.948, 6.989, -13.958], [1.874, 9.971, -13.875], [-0.302, 2.4, -13.816], [3.814, 5.546, -13.95], [-6.113, 6.826, -13.413], [3.703, 7.983, -13.478], [-0.448, 4.707, -12.734], [-1.997, 9.471, -13.226], [5.977, 6.384, -12.902], [0.39, 8.185, -12.832], [-3.998, 4.778, -12.459], [1.748, 3.175, -12.102], [-3.714, 7.42, -12.234], [0.075, 10.597, -12.201], [1.573, 6.104, -12.329], [-2.343, 2.926, -11.963], [3.926, 4.253, -11.878], [2.485, 8.68, -11.463], [2.013, 1.588, -10.102], [-2.048, 7.128, -10.178], [5.972, 7.092, -10.021], [-4.059, 5.734, -10.028], [-0.092, 5.655, -10.208], [-7.984, 5.858, -9.916], [2.013, 6.914, -9.828], [4.058, 5.614, -9.809], [-1.999, 8.434, -8.091], [-2.033, 2.862, -8.024], [1.974, 2.868, -8.018], [1.975, 8.537, -8.01], [-0.038, 4.281, -8.107], [-0.027, 9.934, -8.055], [-4.051, 4.262, -8.047], [4.04, 4.155, -7.909], [-4.014, 5.676, -6.021], [2.007, 7.095, -6.021], [0.0, 0.0, -6.021], [-2.007, 7.095, -6.021], [0.0, 5.676, -6.021], [-2.007, 1.419, -6.021], [4.014, 5.676, -6.021], [2.007, 1.419, -6.021], [-2.007, 8.514, -4.014], [-4.014, 4.257, -4.014], [2.007, 2.838, -4.014], [0.0, 9.934, -4.014], [2.007, 8.514, -4.014], [0.0, 4.257, -4.014], [-2.007, 2.838, -4.014], [4.014, 4.257, -4.014], [0.0, 0.0, -2.007], [-2.007, 7.095, -2.007], [4.014, 5.676, -2.007], [2.007, 1.419, -2.007], [-4.014, 5.676, -2.007], [2.007, 7.095, -2.007], [0.0, 5.676, -2.007], [-2.007, 1.419, -2.007], [2.007, 2.838, 0.0], [0.0, 9.934, 0.0], [-2.007, 2.838, 0.0], [4.014, 4.257, 0.0], [-2.007, 8.514, 0.0], [-4.014, 4.257, 0.0], [2.007, 8.514, 0.0], [0.0, 4.257, 0.0], [4.014, 5.676, 2.007], [2.007, 1.419, 2.007], [0.0, 5.676, 2.007], [-2.007, 1.419, 2.007], [0.0, 0.0, 2.007], [-2.007, 7.095, 2.007], [-4.014, 5.676, 2.007], [2.007, 7.095, 2.007], [-2.007, 2.838, 4.014], [4.014, 4.257, 4.014], [2.007, 8.514, 4.014], [0.0, 4.257, 4.014], [2.007, 2.838, 4.014], [0.0, 9.934, 4.014], [-2.007, 8.514, 4.014], [-4.014, 4.257, 4.014], [0.0, 5.676, 6.021], [-2.007, 1.419, 6.021], [-4.014, 5.676, 6.021], [2.007, 7.095, 6.021], [4.014, 5.676, 6.021], [2.007, 1.419, 6.021], [0.0, 0.0, 6.021], [-2.007, 7.095, 6.021], [4.0, 4.201, 7.949], [0.031, 4.223, 8.001], [-4.034, 4.298, 8.082], [-0.016, 9.998, 8.087], [1.973, 8.581, 7.981], [-2.025, 2.899, 8.017], [-1.983, 8.536, 7.987], [2.003, 2.761, 8.099], [4.079, 5.91, 9.67], [0.028, 5.65, 9.985], [1.976, 7.117, 9.916], [-2.016, 7.02, 9.924], [-0.13, 11.349, 10.186], [-1.961, 1.626, 10.101], [-4.027, 5.612, 10.213], [-6.031, 7.04, 10.202], [4.424, 4.548, 11.663], [2.138, 8.738, 11.766], [-1.759, 8.287, 11.992], [0.29, 4.162, 12.012], [4.35, 7.039, 12.208], [6.783, 5.104, 12.334], [0.238, 6.806, 12.547], [2.564, 2.41, 12.428], [-3.738, 4.039, 12.428], [-1.097, 2.185, 12.643], [-3.532, 6.416, 12.87], [2.445, 4.94, 13.111], [0.387, 9.262, 13.33], [-1.438, 4.782, 13.682], [-3.417, 8.942, 13.81], [2.432, 7.441, 13.874], [0.576, 0.542, 13.816], [-5.338, 4.71, 14.316], [0.661, 3.233, 14.428], [4.621, 5.896, 14.561], [-1.406, 7.322, 14.605], [-3.346, 2.864, 14.723], [-5.282, 7.223, 14.871], [0.751, 5.765, 15.071], [-1.29, 9.997, 15.065], [-1.122, 1.378, 15.487], [0.903, 8.432, 15.641], [-3.111, 5.614, 15.6], [2.92, 4.192, 15.737], [-0.997, 4.002, 16.203], [-7.075, 5.406, 16.263], [-3.016, 8.279, 16.336], [3.022, 6.822, 16.395], [-0.94, 6.64, 16.967], [-4.933, 3.857, 16.759], [5.097, 5.266, 16.966], [1.048, 2.398, 16.836], [-4.78, 6.558, 17.518], [-0.778, 9.338, 17.627], [1.245, 5.091, 17.651], [-2.773, 2.295, 17.435], [-0.688, 0.694, 18.091], [3.385, 3.508, 18.224], [-2.73, 4.943, 18.151], [1.319, 7.805, 18.292], [-2.615, 7.588, 18.856], [-6.603, 4.81, 18.693], [3.421, 6.211, 18.858], [-0.636, 3.356, 18.734], [1.617, 1.857, 19.452], [5.583, 4.643, 19.543], [-0.392, 6.078, 19.584], [-4.43, 3.228, 19.388], [-2.332, 1.646, 20.009], [1.668, 4.517, 20.13], [-4.352, 5.907, 20.026], [-0.322, 8.723, 20.11], [3.782, 2.884, 20.783], [7.806, 5.774, 20.639], [1.786, 7.153, 20.838], [-2.293, 4.331, 20.661], [-0.072, 2.804, 21.336], [3.874, 5.603, 21.479], [-2.115, 6.979, 21.478], [1.935, 9.896, 21.262]]}}], "notes_on_the_results": {"notes": ["in all of its cells the two crystals have mixed, so the interface isn't abrupt: the barrier there is that of the mixed layer found, and not of the contact's own crystal and face, and the interface energy includes the heat of that reaction, as far as this thin cell and short search let it go", "the search could add or remove atoms at the chemical potentials given, as if from a reservoir, and the interface energy includes what that gained; had the two crystals been their only source, with pure elements left over, the same cells would give 0.81 J/m², or less if those elements reacted in turn"]}, "run_times": ["structure search with the learned potential PET-MAD, 8 runs (94 to 211 atoms): 549 to 1,326 s each on 16 vCPUs (AMD EPYC).", "r²SCAN relaxation in our DFT code (211 atoms): 239 s on 60 vCPUs (Intel Xeon).", "r²SCAN single point in our DFT code (211 atoms): 813 s on 60 vCPUs (AMD EPYC).", "r²SCAN relaxation in our DFT code, 3 runs (101 to 207 atoms): 121 to 551 s each on 16 vCPUs (AMD EPYC).", "r²SCAN single point in our DFT code, 2 runs (187 to 207 atoms): 290 to 318 s each on 60 vCPUs (AMD EPYC, Intel Xeon).", "r²SCAN single point in our DFT code (101 atoms): 124 s on 16 vCPUs (AMD EPYC)."]}